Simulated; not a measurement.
{"formula": "ErO(OH)", "space_group": "P2_1/m", "property": "dielectric response", "method": {"name": "r²SCAN perturbation theory, at 0 K", "program": "our DFT code", "known_error": "In our tests against measurements, in r²SCAN, electronic permittivities of main-group and closed-shell compounds were typically 4% too high (65 crystals); in oxides with 4f in the core, three electronic ones were within 7%, but no tested crystal was molecular or hydrogen-bonded."}, "notes": ["Harmonic stretches of bonds to H lie several per cent above the real ones.", "The indices and the reflectance, at normal incidence, hold well below the gap and above the vibrations, and the polarisability is by Clausius and Mossotti's relation. A single permittivity is a mean over directions, and the single index and the reflectance follow from the mean electronic permittivity. The principal indices are listed lowest first, and the birefringence is their spread.", "Tensors have x along a and y in the plane of a and b, and a Born tensor is that of the atom at its site's listed position, with a row for each direction of the field. An element's sites are numbered in the structure's order.", "The listed frequencies are harmonic, at Γ and transverse, with each degenerate set given once. Stability away from Γ wasn't calculated.", "The remaining notes are on the crystal's structure and ground state.", "Er is calculated as trivalent, with its 4f electrons held in the core, so their moment and levels are left out. Its PAW file is pslibrary's, regenerated with an added f projector that was set by agreement with VASP.", "The gap in r²SCAN is usually too narrow, but the 4f levels that are left out, above all Pr's and Tb's, can really lie inside a wide gap, and make the real one narrower still."], "caution": "Some of these results are doubtful; see the notes after them.", "values": {"static_permittivity": null, "electronic_permittivity": 3.49, "ionic_permittivity": null, "refractive_index": 1.87, "principal_refractive_indices": [1.826, 1.884, 1.892], "birefringence": 0.066, "reflectance_below_the_gap": 0.092, "electronic_polarisability_Å3_per_formula_unit": 4.58, "static_permittivity_tensor": null, "electronic_permittivity_tensor": [[3.55, 0, -0.02], [0, 3.58, 0], [-0.02, 0, 3.33]], "born_charges_e": [{"site": "Er", "mean": 3.59, "tensor": [[3.7, 0, 0.04], [0, 3.69, 0], [0.02, 0, 3.38]]}, {"site": "O1", "mean": -2.35, "tensor": [[-2.79, 0, 0.04], [0, -2.44, 0], [0.03, 0, -1.82]]}, {"site": "O2", "mean": -1.65, "tensor": [[-1.22, 0, 0.01], [0, -1.74, 0], [0.03, 0, -1.99]]}, {"site": "H", "mean": 0.41, "tensor": [[0.31, 0, -0.09], [0, 0.5, 0], [-0.08, 0, 0.43]]}], "infrared_active_frequencies_cm-1": [122, 234, 279, 315, 347, 354, 474, 672, 3810], "permittivity_that_each_adds": null, "other_optical_frequencies_cm-1": [127, 141, 200, 267, 283, 406, 442, 465, 520, 661, 821, 3795], "highest_polar_longitudinal_frequency_cm-1": 3816}, "structure": {"cell": {"a": 4.26, "b": 3.579, "c": 5.88, "beta": 109.17}, "sites": [["Er", "2e", 0.1671, 0.25, 0.3112], ["O", "2e", 0.7332, 0.25, 0.4478], ["O", "2e", 0.7504, 0.25, 0.9378], ["H", "2e", 0.5176, 0.25, 0.9195]], "relaxed_in": "r²SCAN", "starting_structure": "a calculated one from the Materials Project"}, "ground_state": {"method": "r²SCAN", "program": "our DFT code", "energy_above_hull_meV_per_atom": 0, "magnetic_order_without_4f_moments": "none"}, "notes_on_the_results": {"notes": ["The static permittivity is too unsure to count as a result. It rests on a polar vibration so soft, at 122 cm⁻¹, that a small error in the forces would change it by more than a fifth. As calculated, the static permittivity would be 53.1 along b, and from 9.35 to 10.2 in the plane of a and c, with a mean of 24.2. The polar vibrations' mean frequency, weighted by what each adds and taken over inverse squares, is only roughly 138 cm⁻¹.", "The lowest optical vibration's kinetic energy is 69% H and 29% O, and the highest one's 94% H.", "The structure's symmetry forbids piezoelectricity."]}, "run_times": {"this_property": ["Our DFT code, r²SCAN DFPT Γ-point phonons, permittivity and Born charges with their ground state (8 atoms, 96 k-points, 128-point k-mesh for the field's response in a reduced basis, 384-point k-mesh for the sum of the electric susceptibility): 84 s on 16 vCPUs (AMD EPYC)."]}}